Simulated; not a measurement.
{"formula": "Cs3OsCl7", "space_group": "P4/mbm", "property": "electric field gradients and quadrupole couplings", "method": {"name": "r²SCAN+rVV10", "program": "dft", "known_error": "These runs use the DFT code's usual PAW data, as the ground state did."}, "notes": ["The gradients are for atoms at rest. Vzz is the tensor's principal value of largest size. A coupling is the size of eQVzz/h, for the isotope's tabulated quadrupole moment Q (Stone, IAEA, INDC(NDS)-0833, 2021). A site's number counts its element's sites in the structure's order.", "Spin–orbit coupling is left out, which can move the gradients at and beside Os. In our tests it moved some heavy elements' by next to nothing, and Bi's in Bi₂Se₃ by over half.", "We haven't compared a gradient at Os with measurement, so the known error doesn't cover it.", "The gradients are those of the magnetic state, whose order, uneven filling of the orbitals or slight distortion can give a site a gradient or an asymmetry that the structure's symmetry forbids. Where it makes a site's atoms differ, the largest is given. An NQR line leaves out the hyperfine field of that order, which would split it.", "The gradient at Os depends on how its open d shell is filled, which spin–orbit coupling, left out here, can change. In our tests on four salts of Fe with nearly degenerate d orbitals, the splittings were mostly 1.6 to 3 times too large.", "The remaining notes are on the crystal's structure and ground state.", "Without a U, the gap in r²SCAN+rVV10 of a compound with moments on an open d shell can be several times too narrow.", "The magnetic orders were compared without spin–orbit coupling, which is strong on Os, and can change which is lowest.", "r²SCAN+rVV10 can choose the wrong magnetic order, or give one to a crystal that really has none."], "caution": "The crystal's structure or ground state is in some doubt; see the notes after the results.", "values": {"sites": {"Cs1": {"Vzz_1e21_V_per_m2": -5.39, "asymmetry": 0.0, "isotope": "133Cs", "quadrupole_coupling_size_MHz": 0.447, "highest_NQR_line_MHz": 0.096}, "Cs2": {"Vzz_1e21_V_per_m2": 2.04, "asymmetry": 0.23, "isotope": "133Cs", "quadrupole_coupling_size_MHz": 0.169, "highest_NQR_line_MHz": 0.036}, "Os": {"Vzz_1e21_V_per_m2": 41.0, "asymmetry": 0.04, "Vzz_axis": "at right angles to c", "isotope": "189Os", "quadrupole_coupling_size_MHz": 854, "highest_NQR_line_MHz": 427}, "Cl1": {"Vzz_1e21_V_per_m2": 0.098, "asymmetry": 0.0, "isotope": "35Cl", "quadrupole_coupling_size_MHz": 0.194, "highest_NQR_line_MHz": 0.097}, "Cl2": {"Vzz_1e21_V_per_m2": 17.7, "asymmetry": 0.35, "isotope": "35Cl", "quadrupole_coupling_size_MHz": 34.9, "highest_NQR_line_MHz": 17.8}, "Cl3": {"Vzz_1e21_V_per_m2": 17.6, "asymmetry": 0.12, "isotope": "35Cl", "quadrupole_coupling_size_MHz": 34.8, "highest_NQR_line_MHz": 17.5}}}, "structure": {"cell": {"a": 9.877, "c": 7.11}, "sites": [["Cs", "2a", 0, 0, 0], ["Cs", "4h", 0.1789, 0.6789, 0.5], ["Os", "2d", 0, 0.5, 0], ["Cl", "2b", 0, 0, 0.5], ["Cl", "4g", 0.1681, 0.6681, 0], ["Cl", "8k", 0.3822, 0.8822, 0.2321]], "relaxed_in": "r²SCAN+rVV10", "starting_structure": "a calculated one from the Alexandria database"}, "ground_state": {"method": "r²SCAN+rVV10", "program": "dft", "energy_above_hull_meV_per_atom": 36, "magnetic_order": "antiferromagnetic"}, "notes_on_the_results": {"notes": ["Among the atoms of Os, Vzz lies along 2 different directions.", "By Löwdin's projections in the DFT code, Os's d orbitals hold 6.35 electrons, and dxy + dx²−y² − (dxz + dyz)/2 − dz² is +0.64, with z along the axis of Vzz. These counts move charge from anions to cations, so they compare only between sites with like neighbours, and to about 0.03 electron. A positive imbalance makes Vzz more positive, but uneven p orbitals, which aren't counted, often outweigh it.", "The remaining notes are on the crystal's structure and ground state.", "By the formula's charges, its Os has four 5d electrons, and in an octahedron spin–orbit coupling usually leaves such an ion with no moment (J = 0). So the real crystal may well have no moments on Os, and no order of them. In our tests K₂OsBr₆ and Ba₂YIrO₆ kept their moments even with the coupling, though both are really non-magnetic (Warzanowski et al., doi:10.1103/PhysRevB.108.125120, 2023; and Hammerath et al., arXiv:1707.06027, 2017)."]}, "run_times": {"this_property": ["r²SCAN+rVV10 single point with electric field gradients (44 atoms, 36 k-points, spin-polarised): 37 s on 16 vCPUs (Intel Xeon).", "r²SCAN+rVV10 single point (44 atoms, 36 k-points, spin-polarised): 1.9 min on 16 vCPUs (Intel Xeon).", "Together these used 40 vCPU-minutes."]}}